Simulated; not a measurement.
{"formula": "Cu2CoB2O6", "space_group": "P2_1/c", "property": "altermagnetism and spin splitting", "method": {"name": "r²SCAN+U (U = 3 eV on Cu and 2.3 eV on Co)", "program": "dft", "known_error": "Its classing of a given order agreed with a second analysis for all 137 antiferromagnets in our tests, so it is as sure as the calculated order and structure."}, "notes": ["These values belong to the calculated collinear order, which may well not be the real one, and another order would have others.", "The remaining notes are on the crystal's structure and ground state.", "In our tests on ten oxides and oxychlorides of divalent Cu, the gap in r²SCAN with a U missed measured ones by 0.4 eV on average, and was from 1.0 too narrow to 0.4 too wide.", "r²SCAN+U can choose the wrong magnetic order, or give one to a crystal that really has none.", "Where Cu is beyond divalent, the gap and the moments can be false: r²SCAN with a U gave both to LaCuO₃, whose films are paramagnetic metals (Wang et al., arXiv:2504.07369, 2025)."], "structure": {"cell": {"a": 3.235, "b": 14.884, "c": 9.107, "beta": 93.31}, "sites": [["Cu", "4e", 0.1718, 0.2418, 0.1211], ["Cu", "4e", 0.1872, 0.0434, 0.6375], ["Co", "4e", 0.318, 0.6362, 0.626], ["B", "4e", 0.3117, 0.6521, 0.0952], ["B", "4e", 0.3657, 0.0807, 0.1647], ["O", "4e", 0.1658, 0.1558, 0.7384], ["O", "4e", 0.1933, 0.1169, 0.0377], ["O", "4e", 0.1803, 0.573, 0.0362], ["O", "4e", 0.2697, 0.7329, 0.0283], ["O", "4e", 0.4134, 0.5051, 0.7033], ["O", "4e", 0.4922, 0.1523, 0.2626]], "relaxed_in": "r²SCAN+U (U = 3 eV on Cu and 2.3 eV on Co)", "starting_structure": "a measured one from the Crystallography Open Database"}, "values": {"is_altermagnet": false, "largest_spin_moment_within_a_sphere_μB": 2.63, "best_other_order_less_best_altermagnet_meV_per_magnetic_atom": -2.8}, "ground_state": {"method": "r²SCAN+U", "program": "dft", "energy_above_hull_meV_per_atom": 33, "magnetic_order": "antiferromagnetic"}, "notes_on_the_results": {"notes": ["In the calculated order, spins are parallel out to 2.95 Å, and opposed in all of the Cu2–Cu2 pairs at 3.01 Å and in none of the Co–Cu1 pairs at 3.10 Å. An element's sites are numbered as they come in the structure. The real crystal's pattern can be another.", "It isn't an altermagnet, since an inversion takes one spin's atoms to the other's, which makes the two spins' bands the same at every k-point. Of the orders that were searched, the best altermagnet lies 2.8 meV per Cu or Co atom higher. That compares the best order of each sort on the structure and k-points of the search's rougher runs, and so leaves out what each gains by relaxing."]}}